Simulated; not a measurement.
{"material": "amorphous Al₀.₉Ga₀.₁O₁.₅ on Si", "family": "amorphous insulators on silicon, germanium and other cubic channels", "design": {"channel": "Si", "host": "Al", "guest": "Ga", "share": 0.1, "nitrogen": 0}, "what": "one periodic stack of amorphous Al₀.₉Ga₀.₁O₁.₅ and Si(001), with two interfaces", "formula": "Al49Ga5O97Si88", "method": "A stack is periodic, with two abrupt interfaces on Si(001), and has no native oxide, interlayer, hydrogen or fixed charge. The insulator has just enough extra anions to take the electrons of the faces' cut bonds. The insulator was melted and quenched between the faces by the learned potential PET-MAD, with every mass set to 25 u, under restraints that keep the channel whole, its back bonds free of anions, the anions apart and the film unpolarised. Then r²SCAN relaxed it for up to about eight steps at one k-point, with the channel's inner planes held, and lined up the two sides by the potentials at their atoms. The insulator's edges are medians over 6 cells of the glass alone, which PET-MAD quenched and r²SCAN relaxed. They are from PBE0 with 1/ε∞ of exact exchange, in one snapshot of PET-MAD's zero-point and 300 K vibrations. The channel's edges are HSE06's at r²SCAN's lattice, with the valence edge raised as spin–orbit coupling raises r²SCAN's. The code is our DFT code, but for the channel's lattice and spin–orbit shift and the glass's ε∞, which are VASP's.", "check_against_measurements": {"summary": "This method failed its check, against internal photoemission from one group on 12 channels and photoemission from seven groups on silicon. Between channels, a change in the insulator's conduction edge over the channel's valence edge was 0.68 eV off (root mean square), where 0.5 was allowed and predicting no change gives 0.70. A change of insulator was 0.69 eV off for electrons, against 0.64, and 0.87 for holes, against 0.92. Without silica, both were about twice as far off as predicting no change. Against internal photoemission, the conduction edges of insulators other than silica lay 0.5 eV too low on silicon, on average, and 0.5 eV too high on germanium. Barriers for holes were 0.7 eV too high on average, and Al₂O₃'s and HfO₂'s on silicon 0.9 to 2.3 eV too high. Nine of the alloy channels weren't compared, SiGe among them. The channel's gap, which the barrier for electrons subtracts, is unchecked, as are the density, the permittivity and the bonds.", "properties": {}}, "caveats": ["The potential feels no long-range field, and it sets where the ions near the interface end up, and so the interface's dipole. Melting eight pairs again in r²SCAN moved their mean barriers by up to 0.7 eV, and the standard errors leave that out.", "A stack has a gap if r²SCAN gives it over 0.3 eV at its one k-point. The others are averaged in, and the mean is unsound if they are the majority.", "By our own rule, a cell is partly crystallised if its cations' strongest Bragg peak is over half a perfect crystal's. Glassy ones have 0.15 to 0.4 of it, and some lie between.", "The hybrid's gaps of these glasses can miss those of real films by about 2 eV either way. Silica's is 9.9 eV against a measured 8.9 (Afanas'ev and Stesmans, 2000)."], "why_null": "On silicon, melts by this potential put the conduction edges of Al₂O₃, AlN and ZrO₂ 0.9 to 1.7 eV below those from internal photoemission, so such melts' barriers are left null where the cations are mostly Al or mostly Zr.", "against_photoemission": "This very pair wasn't compared. In the check's Al₂O₃ on Si, the insulator's conduction edge over the channel's valence edge is 1.37 eV below the median of 4 series of measurements (whose values span 0.6 eV), and the barrier for holes is 1.87 eV above the median of 6 series of measurements (whose values span 1.0 eV). This design may miss by another amount.", "this_stack": {"electron_barrier_ev": null, "hole_barrier_ev": null, "r2scan_gap_at_one_k_point_ev": 0.614}, "mean_of_all_stacks": {"electron_barrier_ev": null, "hole_barrier_ev": null, "percent_with_a_gap": 80.0}, "partly_crystallised": false, "strongest_bragg_peak_of_the_cations": 0.338, "mean_atom_of_the_channel_faces": {"bonds_to_insulator_anions": 2.0, "bonds_to_insulator_cations": 0.0, "bonds_along_the_face": 0.0, "share_with_under_four_bonds": 0.0}, "largest_force_left_ev_angstrom": 0.125, "quench_ps": 13.8, "structure_from_learned_potential": {"lattice_angstrom": [[10.88, 0.0, 0.0], [0.0, 10.88, 0.0], [0.0, 0.0, 31.72]], "sites_fractional": [["Si", 0.0295, 0.0106, 0.4265], ["Si", 0.2235, 0.2259, 0.4262], ["Si", 0.0166, 0.5106, 0.4285], ["Si", 0.2266, 0.7211, 0.4309], ["Si", 0.5035, 0.0159, 0.4272], ["Si", 0.7123, 0.2206, 0.434], ["Si", 0.5233, 0.5018, 0.4368], ["Si", 0.7226, 0.7191, 0.4327], ["Si", 0.1173, 0.3685, 0.3847], ["Si", 0.3707, 0.126, 0.3835], ["Si", 0.1328, 0.8689, 0.3843], ["Si", 0.3767, 0.6128, 0.392], ["Si", 0.6227, 0.3678, 0.3881], ["Si", 0.87, 0.1201, 0.3912], ["Si", 0.6191, 0.8671, 0.3893], ["Si", 0.8704, 0.6214, 0.3878], ["Si", 0.9901, 0.2445, 0.3439], ["Si", 0.2513, 0.9972, 0.3415], ["Si", 0.996, 0.7478, 0.3438], ["Si", 0.25, 0.4958, 0.3448], ["Si", 0.4975, 0.2515, 0.3427], ["Si", 0.7477, 0.9946, 0.3457], ["Si", 0.4951, 0.744, 0.3455], ["Si", 0.7483, 0.4959, 0.3443], ["Si", 0.125, 0.125, 0.3001], ["Si", 0.375, 0.375, 0.3001], ["Si", 0.125, 0.625, 0.3001], ["Si", 0.375, 0.875, 0.3001], ["Si", 0.625, 0.125, 0.3001], ["Si", 0.875, 0.375, 0.3001], ["Si", 0.625, 0.625, 0.3001], ["Si", 0.875, 0.875, 0.3001], ["Si", 0.0, 0.0, 0.2572], ["Si", 0.25, 0.25, 0.2572], ["Si", 0.0, 0.5, 0.2572], ["Si", 0.25, 0.75, 0.2572], ["Si", 0.5, 0.0, 0.2572], ["Si", 0.75, 0.25, 0.2572], ["Si", 0.5, 0.5, 0.2572], ["Si", 0.75, 0.75, 0.2572], ["Si", 0.125, 0.375, 0.2144], ["Si", 0.375, 0.125, 0.2144], ["Si", 0.125, 0.875, 0.2144], ["Si", 0.375, 0.625, 0.2144], ["Si", 0.625, 0.375, 0.2144], ["Si", 0.875, 0.125, 0.2144], ["Si", 0.625, 0.875, 0.2144], ["Si", 0.875, 0.625, 0.2144], ["Si", 0.0, 0.25, 0.1715], ["Si", 0.25, 0.0, 0.1715], ["Si", 0.0, 0.75, 0.1715], ["Si", 0.25, 0.5, 0.1715], ["Si", 0.5, 0.25, 0.1715], ["Si", 0.75, 0.0, 0.1715], ["Si", 0.5, 0.75, 0.1715], ["Si", 0.75, 0.5, 0.1715], ["Si", 0.125, 0.125, 0.1286], ["Si", 0.375, 0.375, 0.1286], ["Si", 0.125, 0.625, 0.1286], ["Si", 0.375, 0.875, 0.1286], ["Si", 0.625, 0.125, 0.1286], ["Si", 0.875, 0.375, 0.1286], ["Si", 0.625, 0.625, 0.1286], ["Si", 0.875, 0.875, 0.1286], ["Si", 0.0032, 0.0013, 0.0828], ["Si", 0.2522, 0.2479, 0.085], ["Si", 0.0044, 0.5009, 0.087], ["Si", 0.2473, 0.7549, 0.083], ["Si", 0.5018, 0.0023, 0.0836], ["Si", 0.7508, 0.2506, 0.0842], ["Si", 0.5036, 0.5052, 0.0868], ["Si", 0.7469, 0.7509, 0.0859], ["Si", 0.1335, 0.3822, 0.0441], ["Si", 0.3843, 0.1365, 0.0393], ["Si", 0.1302, 0.8844, 0.0348], ["Si", 0.3855, 0.6323, 0.0435], ["Si", 0.6374, 0.3943, 0.0435], ["Si", 0.882, 0.1328, 0.0395], ["Si", 0.6289, 0.875, 0.0402], ["Si", 0.8803, 0.629, 0.0462], ["Si", 0.9961, 0.2816, 0.9991], ["Si", 0.2873, 0.9952, 0.992], ["Si", 0.9712, 0.769, 0.0], ["Si", 0.2801, 0.4907, 0.0029], ["Si", 0.4942, 0.2962, 0.0019], ["Si", 0.7735, 0.9847, 0.9993], ["Si", 0.4826, 0.7715, 0.9956], ["Si", 0.7904, 0.4915, 0.9984], ["O", 0.5108, 0.1819, 0.8884], ["O", 0.1713, 0.7449, 0.5724], ["Al", 0.6473, 0.5103, 0.7666], ["Al", 0.9199, 0.8165, 0.4963], ["Al", 0.239, 0.7113, 0.6233], ["O", 0.613, 0.3165, 0.5651], ["O", 0.7261, 0.2705, 0.664], ["Al", 0.9208, 0.5316, 0.5192], ["O", 0.5588, 0.6315, 0.8614], ["Al", 0.7303, 0.431, 0.665], ["Al", 0.1814, 0.9513, 0.8974], ["O", 0.1234, 0.086, 0.6811], ["O", 0.3994, 0.6867, 0.611], ["O", 0.6238, 0.6105, 0.447], ["Al", 0.0685, 0.7107, 0.8465], ["O", 0.9855, 0.6847, 0.9551], ["O", 0.2633, 0.4832, 0.7525], ["O", 0.1408, 0.6125, 0.8864], ["O", 0.3326, 0.2161, 0.7498], ["Al", 0.2179, 0.1942, 0.7095], ["O", 0.7159, 0.6158, 0.8008], ["Al", 0.9013, 0.3636, 0.8745], ["Al", 0.7632, 0.748, 0.6047], ["Al", 0.8916, 0.9962, 0.5891], ["O", 0.1651, 0.5666, 0.6371], ["O", 0.2206, 0.5682, 0.9652], ["Al", 0.2843, 0.8921, 0.8222], ["O", 0.8881, 0.381, 0.9848], ["Al", 0.3319, 0.8898, 0.5014], ["O", 0.2085, 0.9757, 0.5296], ["O", 0.9139, 0.7043, 0.6068], ["O", 0.4514, 0.2893, 0.8153], ["O", 0.1549, 0.8488, 0.8502], ["Ga", 0.3114, 0.3443, 0.7861], ["O", 0.0739, 0.2356, 0.9592], ["O", 0.9365, 0.902, 0.5445], ["O", 0.392, 0.7626, 0.8147], ["Ga", 0.6677, 0.3939, 0.5151], ["O", 0.0037, 0.6805, 0.5114], ["O", 0.717, 0.0254, 0.9531], ["O", 0.4199, 0.9059, 0.5495], ["Al", 0.4319, 0.6082, 0.8264], ["O", 0.2835, 0.2949, 0.4658], ["Al", 0.3408, 0.382, 0.5056], ["O", 0.5857, 0.2618, 0.9636], ["O", 0.0985, 0.6827, 0.7345], ["O", 0.309, 0.0466, 0.6168], ["Al", 0.1656, 0.4758, 0.8547], ["O", 0.6796, 0.1255, 0.824], ["O", 0.9906, 0.9238, 0.465], ["Al", 0.2013, 0.8174, 0.7212], ["O", 0.5233, 0.1718, 0.6181], ["O", 0.9695, 0.7995, 0.8037], ["Al", 0.4276, 0.3391, 0.8694], ["O", 0.2206, 0.3166, 0.6755], ["O", 0.9277, 0.7345, 0.8753], ["Ga", 0.9911, 0.5623, 0.6171], ["Al", 0.631, 0.2689, 0.9124], ["Al", 0.1744, 0.9882, 0.6422], ["O", 0.823, 0.5065, 0.8764], ["O", 0.5795, 0.4011, 0.8826], ["O", 0.1669, 0.3412, 0.8159], ["O", 0.1089, 0.583, 0.8139], ["O", 0.3822, 0.3885, 0.9853], ["Al", 0.1433, 0.6107, 0.5357], ["Ga", 0.3268, 0.0682, 0.5592], ["O", 0.3268, 0.9951, 0.8632], ["O", 0.0993, 0.0877, 0.8881], ["Al", 0.6637, 0.8997, 0.6559], ["O", 0.9183, 0.256, 0.8272], ["O", 0.0479, 0.9074, 0.7266], ["Al", 0.715, 0.1522, 0.7051], ["O", 0.0589, 0.3732, 0.8866], ["Ga", 0.6937, 0.2125, 0.6054], ["Al", 0.0319, 0.2948, 0.7861], ["Al", 0.866, 0.8486, 0.842], ["O", 0.3423, 0.4835, 0.8488], ["Al", 0.7257, 0.9358, 0.9095], ["Al", 0.4945, 0.8083, 0.5864], ["Al", 0.9785, 0.7823, 0.7504], ["O", 0.3823, 0.0632, 0.6964], ["O", 0.9674, 0.4592, 0.473], ["O", 0.5059, 0.7321, 0.9469], ["Al", 0.6034, 0.2512, 0.7988], ["O", 0.3877, 0.4208, 0.6089], ["O", 0.1241, 0.6137, 0.4378], ["Al", 0.576, 0.7511, 0.8993], ["O", 0.8737, 0.8767, 0.9854], ["Al", 0.0957, 0.8885, 0.5587], ["Al", 0.4795, 0.5492, 0.6292], ["Al", 0.369, 0.1131, 0.8987], ["Al", 0.1081, 0.5367, 0.761], ["O", 0.7798, 0.9133, 0.6168], ["Al", 0.4545, 0.1069, 0.7434], ["O", 0.0565, 0.977, 0.6045], ["O", 0.6091, 0.113, 0.4437], ["O", 0.2602, 0.763, 0.4798], ["O", 0.2744, 0.9068, 0.7656], ["O", 0.7819, 0.7713, 0.4757], ["Al", 0.4583, 0.0484, 0.6481], ["O", 0.5777, 0.7795, 0.7459], ["O", 0.7047, 0.741, 0.6606], ["O", 0.4201, 0.9672, 0.4658], ["O", 0.7711, 0.5098, 0.5326], ["O", 0.7881, 0.25, 0.8936], ["O", 0.261, 0.5087, 0.5237], ["O", 0.8726, 0.5202, 0.6615], ["O", 0.1778, 0.834, 0.9344], ["Al", 0.1317, 0.2329, 0.908], ["O", 0.7381, 0.2869, 0.4785], ["O", 0.8372, 0.9893, 0.8711], ["O", 0.2087, 0.8337, 0.6612], ["Al", 0.6078, 0.9749, 0.8241], ["O", 0.2941, 0.2633, 0.8937], ["O", 0.833, 0.733, 0.7341], ["Al", 0.0085, 0.0654, 0.7214], ["O", 0.5859, 0.9128, 0.8769], ["O", 0.499, 0.4332, 0.4861], ["O", 0.5977, 0.1985, 0.7451], ["O", 0.6758, 0.3938, 0.8041], ["O", 0.7319, 0.8726, 0.8095], ["O", 0.8546, 0.0987, 0.7216], ["O", 0.7345, 0.7727, 0.9116], ["O", 0.0295, 0.508, 0.5631], ["O", 0.3643, 0.236, 0.5468], ["Al", 0.8225, 0.1435, 0.852], ["O", 0.761, 0.5645, 0.9552], ["Al", 0.6762, 0.5083, 0.8508], ["Al", 0.7106, 0.755, 0.7727], ["O", 0.6281, 0.0342, 0.6826], ["Al", 0.2723, 0.4415, 0.6506], ["O", 0.3872, 0.8854, 0.9924], ["O", 0.4857, 0.5462, 0.7735], ["O", 0.0877, 0.1796, 0.7511], ["O", 0.9975, 0.4248, 0.7566], ["O", 0.6266, 0.4983, 0.6321], ["Al", 0.7899, 0.6397, 0.6912], ["Al", 0.432, 0.8293, 0.7615], ["O", 0.5173, 0.9043, 0.6309], ["O", 0.128, 0.1172, 0.4421], ["O", 0.4939, 0.9882, 0.7828], ["O", 0.29, 0.0495, 0.9426], ["Al", 0.4636, 0.2934, 0.5863], ["O", 0.3951, 0.5251, 0.6781], ["O", 0.7002, 0.5128, 0.7147], ["Al", 0.851, 0.6504, 0.9183], ["Al", 0.1458, 0.6793, 0.9362], ["Al", 0.3799, 0.5749, 0.7299], ["O", 0.3451, 0.73, 0.7257], ["O", 0.8299, 0.1417, 0.5876], ["O", 0.6308, 0.7367, 0.5758]]}, "structure_after_r2scan": {"lattice_angstrom": [[10.88, 0.0, 0.0], [0.0, 10.88, 0.0], [0.0, 0.0, 31.72]], "sites_fractional": [["Si", 0.0315, 0.0129, 0.4266], ["Si", 0.2215, 0.2298, 0.4257], ["Si", 0.0124, 0.5113, 0.4267], ["Si", 0.223, 0.7195, 0.4291], ["Si", 0.5014, 0.0161, 0.4276], ["Si", 0.7101, 0.2205, 0.4336], ["Si", 0.5284, 0.5091, 0.4323], ["Si", 0.7234, 0.7258, 0.4301], ["Si", 0.1142, 0.3689, 0.384], ["Si", 0.37, 0.1279, 0.3845], ["Si", 0.1317, 0.8709, 0.384], ["Si", 0.3751, 0.6151, 0.3904], ["Si", 0.6244, 0.3672, 0.3871], ["Si", 0.8697, 0.1207, 0.3921], ["Si", 0.6167, 0.8708, 0.3885], ["Si", 0.8705, 0.6254, 0.3868], ["Si", 0.9889, 0.243, 0.3434], ["Si", 0.2522, 0.9983, 0.3416], ["Si", 0.9973, 0.7493, 0.343], ["Si", 0.2486, 0.4952, 0.3441], ["Si", 0.497, 0.2508, 0.3424], ["Si", 0.748, 0.9963, 0.3455], ["Si", 0.4958, 0.7453, 0.3445], ["Si", 0.7492, 0.4969, 0.3437], ["Si", 0.125, 0.125, 0.3001], ["Si", 0.375, 0.375, 0.3001], ["Si", 0.125, 0.625, 0.3001], ["Si", 0.375, 0.875, 0.3001], ["Si", 0.625, 0.125, 0.3001], ["Si", 0.875, 0.375, 0.3001], ["Si", 0.625, 0.625, 0.3001], ["Si", 0.875, 0.875, 0.3001], ["Si", 0.0, 0.0, 0.2572], ["Si", 0.25, 0.25, 0.2572], ["Si", 0.0, 0.5, 0.2572], ["Si", 0.25, 0.75, 0.2572], ["Si", 0.5, 0.0, 0.2572], ["Si", 0.75, 0.25, 0.2572], ["Si", 0.5, 0.5, 0.2572], ["Si", 0.75, 0.75, 0.2572], ["Si", 0.125, 0.375, 0.2144], ["Si", 0.375, 0.125, 0.2144], ["Si", 0.125, 0.875, 0.2144], ["Si", 0.375, 0.625, 0.2144], ["Si", 0.625, 0.375, 0.2144], ["Si", 0.875, 0.125, 0.2144], ["Si", 0.625, 0.875, 0.2144], ["Si", 0.875, 0.625, 0.2144], ["Si", 0.0, 0.25, 0.1715], ["Si", 0.25, 0.0, 0.1715], ["Si", 0.0, 0.75, 0.1715], ["Si", 0.25, 0.5, 0.1715], ["Si", 0.5, 0.25, 0.1715], ["Si", 0.75, 0.0, 0.1715], ["Si", 0.5, 0.75, 0.1715], ["Si", 0.75, 0.5, 0.1715], ["Si", 0.125, 0.125, 0.1286], ["Si", 0.375, 0.375, 0.1286], ["Si", 0.125, 0.625, 0.1286], ["Si", 0.375, 0.875, 0.1286], ["Si", 0.625, 0.125, 0.1286], ["Si", 0.875, 0.375, 0.1286], ["Si", 0.625, 0.625, 0.1286], ["Si", 0.875, 0.875, 0.1286], ["Si", 0.0017, 0.0003, 0.0828], ["Si", 0.2507, 0.248, 0.0852], ["Si", 0.004, 0.5002, 0.0872], ["Si", 0.2464, 0.7543, 0.0835], ["Si", 0.5001, 0.0017, 0.084], ["Si", 0.7497, 0.2501, 0.0845], ["Si", 0.5031, 0.5048, 0.0869], ["Si", 0.7464, 0.75, 0.0865], ["Si", 0.1291, 0.3789, 0.0439], ["Si", 0.3803, 0.133, 0.0396], ["Si", 0.1273, 0.8807, 0.0347], ["Si", 0.3811, 0.6293, 0.044], ["Si", 0.6327, 0.3899, 0.0435], ["Si", 0.877, 0.1289, 0.0394], ["Si", 0.6246, 0.8712, 0.0412], ["Si", 0.8764, 0.6253, 0.0467], ["Si", 0.9894, 0.2779, 0.9999], ["Si", 0.2838, 0.9905, 0.9934], ["Si", 0.9661, 0.7658, 0.0011], ["Si", 0.2756, 0.4874, 0.0036], ["Si", 0.4874, 0.292, 0.0026], ["Si", 0.7676, 0.9787, 0.0004], ["Si", 0.4787, 0.7679, 0.9971], ["Si", 0.7848, 0.4874, 0.9997], ["O", 0.4951, 0.1713, 0.8876], ["O", 0.1578, 0.7407, 0.574], ["Al", 0.631, 0.4963, 0.7658], ["Al", 0.9161, 0.8188, 0.4944], ["Al", 0.2241, 0.7013, 0.6241], ["O", 0.597, 0.3041, 0.5652], ["O", 0.7135, 0.2597, 0.6654], ["Al", 0.9124, 0.5278, 0.5175], ["O", 0.5435, 0.6211, 0.8615], ["Al", 0.7169, 0.4193, 0.6652], ["Al", 0.1635, 0.9418, 0.8954], ["O", 0.1108, 0.0725, 0.684], ["O", 0.3837, 0.6716, 0.6119], ["O", 0.6268, 0.6161, 0.4447], ["Al", 0.0564, 0.6987, 0.847], ["O", 0.9795, 0.6789, 0.9563], ["O", 0.2458, 0.4693, 0.7516], ["O", 0.1338, 0.6016, 0.8864], ["O", 0.3114, 0.202, 0.7449], ["Al", 0.1801, 0.1985, 0.7106], ["O", 0.6974, 0.6023, 0.8001], ["Al", 0.8851, 0.3521, 0.8754], ["Al", 0.7525, 0.7305, 0.6018], ["Al", 0.8804, 0.9884, 0.5883], ["O", 0.1504, 0.5566, 0.6364], ["O", 0.2167, 0.5634, 0.9652], ["Al", 0.273, 0.8814, 0.8219], ["O", 0.8825, 0.3781, 0.9849], ["Al", 0.3262, 0.8862, 0.5], ["O", 0.2011, 0.9636, 0.5304], ["O", 0.904, 0.6911, 0.604], ["O", 0.433, 0.2709, 0.813], ["O", 0.1405, 0.838, 0.8481], ["Ga", 0.2943, 0.3292, 0.7843], ["O", 0.0623, 0.2309, 0.9588], ["O", 0.9289, 0.9003, 0.5435], ["O", 0.3769, 0.7505, 0.8135], ["Ga", 0.6609, 0.3864, 0.5165], ["O", 0.9941, 0.6797, 0.5107], ["O", 0.7049, 0.0174, 0.9546], ["O", 0.4092, 0.8868, 0.5496], ["Al", 0.4173, 0.5974, 0.8259], ["O", 0.2777, 0.3084, 0.4649], ["Al", 0.3352, 0.4248, 0.4933], ["O", 0.5724, 0.2559, 0.9626], ["O", 0.0803, 0.6711, 0.7357], ["O", 0.3009, 0.0219, 0.6213], ["Al", 0.1526, 0.4642, 0.8548], ["O", 0.6651, 0.1117, 0.8243], ["O", 0.994, 0.9252, 0.4653], ["Al", 0.184, 0.8042, 0.7222], ["O", 0.5098, 0.1599, 0.6215], ["O", 0.9452, 0.7845, 0.8057], ["Al", 0.4118, 0.3252, 0.8677], ["O", 0.1887, 0.3116, 0.6741], ["O", 0.9199, 0.7185, 0.8772], ["Ga", 0.9786, 0.5499, 0.6153], ["Al", 0.6151, 0.2597, 0.9116], ["Al", 0.161, 0.9749, 0.6444], ["O", 0.8068, 0.4924, 0.8748], ["O", 0.5637, 0.3884, 0.8798], ["O", 0.1517, 0.3292, 0.8148], ["O", 0.094, 0.5706, 0.8141], ["O", 0.3765, 0.3849, 0.9856], ["Al", 0.1308, 0.6144, 0.5355], ["Ga", 0.3209, 0.0412, 0.5633], ["O", 0.3092, 0.9852, 0.8637], ["O", 0.0809, 0.0785, 0.8877], ["Al", 0.6585, 0.8853, 0.6525], ["O", 0.9015, 0.2437, 0.8278], ["O", 0.0299, 0.8946, 0.729], ["Al", 0.6999, 0.1389, 0.7051], ["O", 0.0441, 0.3624, 0.8854], ["Ga", 0.6762, 0.2003, 0.6072], ["Al", 0.0118, 0.2862, 0.7877], ["Al", 0.8426, 0.8281, 0.8457], ["O", 0.3285, 0.4699, 0.847], ["Al", 0.7095, 0.9282, 0.9111], ["Al", 0.4824, 0.7882, 0.5859], ["Al", 0.9602, 0.7693, 0.7526], ["O", 0.3928, 0.0109, 0.7008], ["O", 0.96, 0.4597, 0.4711], ["O", 0.5055, 0.7207, 0.949], ["Al", 0.5881, 0.2354, 0.7981], ["O", 0.3711, 0.4043, 0.6084], ["O", 0.1237, 0.6096, 0.4379], ["Al", 0.5639, 0.7396, 0.8998], ["O", 0.8671, 0.8707, 0.9845], ["Al", 0.0855, 0.8844, 0.5588], ["Al", 0.463, 0.5323, 0.6289], ["Al", 0.3544, 0.1022, 0.8996], ["Al", 0.0912, 0.5246, 0.7614], ["O", 0.7684, 0.8962, 0.6117], ["Al", 0.4336, 0.0898, 0.7451], ["O", 0.0448, 0.9695, 0.6057], ["O", 0.6079, 0.1127, 0.4439], ["O", 0.2566, 0.761, 0.4777], ["O", 0.257, 0.8946, 0.7656], ["O", 0.7772, 0.7779, 0.4742], ["Al", 0.4539, 0.0262, 0.6504], ["O", 0.5617, 0.7714, 0.7452], ["O", 0.7016, 0.7292, 0.659], ["O", 0.4208, 0.9657, 0.467], ["O", 0.7658, 0.5007, 0.5347], ["O", 0.7722, 0.2377, 0.8936], ["O", 0.258, 0.5277, 0.5228], ["O", 0.8586, 0.5094, 0.6601], ["O", 0.1679, 0.825, 0.9317], ["Al", 0.1173, 0.2225, 0.908], ["O", 0.7325, 0.2859, 0.4789], ["O", 0.8206, 0.9761, 0.8716], ["O", 0.1883, 0.8192, 0.6629], ["Al", 0.5894, 0.9623, 0.8264], ["O", 0.2785, 0.2517, 0.8921], ["O", 0.8161, 0.7208, 0.7348], ["Al", 0.991, 0.051, 0.7232], ["O", 0.5684, 0.9037, 0.8792], ["O", 0.4958, 0.4472, 0.4823], ["O", 0.5788, 0.1797, 0.7447], ["O", 0.6587, 0.3785, 0.8023], ["O", 0.7095, 0.8552, 0.8121], ["O", 0.8383, 0.0866, 0.7236], ["O", 0.7255, 0.7649, 0.908], ["O", 0.0231, 0.5023, 0.561], ["O", 0.3523, 0.1974, 0.5515], ["Al", 0.808, 0.1301, 0.8527], ["O", 0.7533, 0.5589, 0.9558], ["Al", 0.6618, 0.4975, 0.8499], ["Al", 0.6921, 0.7435, 0.7729], ["O", 0.6284, 0.0214, 0.6778], ["Al", 0.2541, 0.4298, 0.6489], ["O", 0.3853, 0.8821, 0.9891], ["O", 0.4696, 0.5331, 0.7726], ["O", 0.0636, 0.1727, 0.7517], ["O", 0.9793, 0.4145, 0.7574], ["O", 0.6101, 0.4837, 0.6329], ["Al", 0.7785, 0.6273, 0.6912], ["Al", 0.4152, 0.8214, 0.7591], ["O", 0.5111, 0.8866, 0.6291], ["O", 0.1292, 0.1201, 0.443], ["O", 0.4727, 0.9768, 0.7866], ["O", 0.2771, 0.0464, 0.9442], ["Al", 0.4461, 0.2734, 0.5859], ["O", 0.3774, 0.509, 0.6778], ["O", 0.6879, 0.5019, 0.7145], ["Al", 0.8435, 0.6467, 0.9213], ["Al", 0.1384, 0.6707, 0.9364], ["Al", 0.363, 0.5617, 0.7295], ["O", 0.3272, 0.7161, 0.7257], ["O", 0.8153, 0.1326, 0.5907], ["O", 0.6162, 0.7126, 0.5756]]}, "definitions": "The barrier for holes is the channel's valence edge less the insulator's, and that for electrons is the insulator's conduction edge less the channel's. By our own rule, the glass's valence edge passes over one filled level for every 20 anions, which in oxides usually puts it 0.2 to 0.7 eV under the highest, and with nitrogen can put it further. Its conduction edge passes over up to as many empty levels that are spread over fewer than ten atoms.", "run_times": ["r²SCAN and HSE06 on the channel's crystal in our DFT code (8 atoms): 26 s on 16 vCPUs (Intel Xeon).", "melt, quench and vibrations of the glass with PET-MAD, 6 runs (125 atoms): 2,882 to 3,469 s each on 4 vCPUs (AMD EPYC).", "r²SCAN relaxation of the glass in our DFT code, 6 runs (125 atoms): 82 to 259 s each on 16 vCPUs (AMD EPYC).", "levels of the glass in our DFT code, once with HSE06 and twice with dielectric-dependent PBE0, 6 runs (125 atoms): 186 to 327 s each on 16 vCPUs (AMD EPYC).", "melt and quench of the insulator on the channel with PET-MAD, 10 runs (239 atoms): 1,036 to 1,414 s each on 16 vCPUs (AMD EPYC).", "r²SCAN relaxation of the stack in our DFT code, 10 runs (239 atoms): 105 to 224 s each on 16 vCPUs (Intel Xeon)."]}